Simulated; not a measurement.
{"formula": "TlTmTe2", "space_group": "R-3m", "property": "lattice thermal conductivity", "of": {"temperature_K": 300}, "method": {"name": "the phonons' Boltzmann equation with three-phonon, four-phonon and isotope scattering, and wave-like tunnelling between branches, on forces from r²SCAN+rVV10", "program": "Our DFT code, phono3py 4.13 and FourPhonon 1.3, with our own scripts for the force constants", "known_error": "In our test of r²SCAN near 300 K on 44 crystals that are bonded in three dimensions, it lay typically 13% above single crystals' measured values and 50% above polycrystals', and one in ten was off by a factor of 2."}, "notes": ["The crystal is taken as perfectly ordered, and any mixing of its elements on one kind of site, as in a solid solution, would usually lower the conductivity, and greatly if their masses differ widely.", "The conductivity is a mean over directions, for the perfect lattice as it is at 0 K, whether or not that survives to this temperature.", "The force constants were fitted to the forces in 108 randomly displaced supercells, with Born charges found by perturbation theory in our DFT code with r²SCAN.", "The strongest bonds set the cubic forces' share, which says little of a loosely held atom.", "The carriers' medians are weighted by the heat that each mode carries, and that of the free path needn't be the product of the other two. These medians follow whichever modes still carry the heat, so more scattering can raise them.", "Branches are counted from the lowest at each wavevector.", "The phonons' mesh has 3,969 wavevectors, and a listed mode's share of the heat is that of all its equivalent wavevectors together. The modes nearest Γ also stand for the longer waves that the mesh misses, so their shares, and those of the lowest frequencies, depend on the mesh. The four-phonon rates are sampled at random, so the lifetime and share of a mode that is scattered mostly that way can be far off.", "Tunnelling between branches is in the conductivity, and is left out of the shares of the heat and of the medians.", "The 4f levels of Tm, which scatter phonons and hold heat in a real crystal, are left out.", "Wavevectors q are in the reciprocal axes of the conventional cell.", "The vibrations are calculated without spin–orbit coupling, which can shift them with such heavy atoms.", "Our tests of these vibrations against measurement had no crystal with a partly filled 4f shell in the core.", "The remaining notes are on the crystal's structure and ground state.", "Tm is calculated as trivalent, with its 4f electrons held in the core, so their moment and levels are left out. Its PAW file is pslibrary's, regenerated with an added f projector that was set by agreement with VASP.", "Tm's empty 4f level may really lie below the conduction band, and narrow the gap.", "Without spin–orbit coupling, a narrow gap in r²SCAN+rVV10 of a compound of Sb, Te, Hg or Tl can be too wide as well as too narrow.", "With spin–orbit coupling a gap in r²SCAN+rVV10 is usually too narrow, so it needn't be nearer the real one than the gap without.", "The ground state's values with spin–orbit coupling are our DFT code's without it, plus the changes that VASP finds in r²SCAN, since our DFT code can't add it with our PAW files that hold 4f electrons in the core."], "caution": "The crystal's structure or ground state is in some doubt; see the notes after the results.", "values": {"conductivity_W_per_m_K": 1.3, "conductivity_by_axis_W_per_m_K": {"a": 1.4, "b": 1.4, "c": 1.2}, "isotopically_pure_conductivity_W_per_m_K": 1.3, "conductivity_in_100_nm_grains_W_per_m_K": 1.0, "conductivity_by_axis_within_one_100_nm_grain_W_per_m_K": {"a": 1.1, "b": 1.1, "c": 0.79}, "frequency_below_which_heat_is_carried_in_100_nm_grains_cm-1": {"50%": 33, "90%": 115}, "percent_of_heat_by_the_lowest_three_branches_in_100_nm_grains": 66, "lattice_thermal_diffusivity_mm2_per_s": 1.1, "isochoric_heat_capacity_MJ_per_m3_K": 1.23, "heat_carriers": {"median_free_path_nm": 15, "median_speed_km_per_s": 1.4, "median_lifetime_ps": 10, "percent_of_heat_capacity_that_carries_half_the_heat": 2.2}, "frequency_below_which_heat_is_carried_cm-1": {"50%": 29, "90%": 105}, "percent_of_heat_by_frequency_cm-1": {"0 to 20": 31, "20 to 40": 41, "40 to 60": 9, "60 to 80": 7, "80 to 100": 1, "100 to 120": 4, "120 to 140": 6, "over 140": 1}, "percent_of_heat_by_branch": {"1": 32, "2": 25, "3": 17, "4": 4, "5": 6, "6": 4, "7 to 12": 12}, "modes_that_carry_the_most_heat": [{"branch": 3, "at": "q = (1/21, 0, 0)", "equivalent_wavevectors": 6, "frequency_cm-1": 12, "speed_km_per_s": 3.1, "lifetime_ps": 57, "percent_of_heat": 3.6}, {"branch": 1, "at": "q = (0, 1/21, 1/3)", "equivalent_wavevectors": 6, "frequency_cm-1": 9, "speed_km_per_s": 1.6, "lifetime_ps": 200, "percent_of_heat": 3.1}, {"branch": 2, "at": "q = (1/21, 0, 1/3)", "equivalent_wavevectors": 6, "frequency_cm-1": 10, "speed_km_per_s": 1.8, "lifetime_ps": 150, "percent_of_heat": 3.0}, {"branch": 3, "at": "q = (0, 0, 1/3)", "equivalent_wavevectors": 2, "frequency_cm-1": 13, "speed_km_per_s": 2.8, "lifetime_ps": 110, "percent_of_heat": 2.3}, {"branch": 2, "at": "q = (1/21, 0, 0)", "equivalent_wavevectors": 6, "frequency_cm-1": 7, "speed_km_per_s": 2.0, "lifetime_ps": 85, "percent_of_heat": 2.1}, {"branch": 1, "at": "q = (1/21, 0, 1/3)", "equivalent_wavevectors": 6, "frequency_cm-1": 9, "speed_km_per_s": 1.4, "lifetime_ps": 130, "percent_of_heat": 1.6}, {"branch": 2, "at": "q = (1/21, 1/21, 1/3)", "equivalent_wavevectors": 12, "frequency_cm-1": 14, "speed_km_per_s": 2.0, "lifetime_ps": 39, "percent_of_heat": 1.5}, {"branch": 1, "at": "q = (1/21, 0, 0)", "equivalent_wavevectors": 6, "frequency_cm-1": 7, "speed_km_per_s": 2.0, "lifetime_ps": 47, "percent_of_heat": 1.2}], "heat_capacity_weighted_anharmonic_linewidth_percent_of_frequency": 3.0, "cubic_forces_at_classical_thermal_displacements_percent_of_harmonic": 22, "four_phonon_percent_of_heat_carrying_phonons_scattering": 18, "tunnelling_percent_of_conductivity": 6}, "structure": {"cell": {"a": 4.355, "c": 24.28}, "sites": [["Tl", "3a", 0, 0, 0], ["Tm", "3b", 0, 0, 0.5], ["Te", "6c", 0, 0, 0.2373]], "relaxed_in": "r²SCAN+rVV10", "starting_structure": "a calculated one from the Materials Project"}, "ground_state": {"method": "r²SCAN+rVV10", "program": "our DFT code", "energy_above_hull_meV_per_atom": 0, "magnetic_order_without_4f_moments": "none"}, "notes_on_the_results": {"notes": ["The conductivity would be 25% higher without four-phonon scattering, and 1% lower in the relaxation-time approximation.", "Our own correction for the longest sound waves, which phono3py's mesh samples poorly, gives 8% of the conductivity.", "The grains' walls are taken to scatter every phonon. The conductivity in grains includes 0.08 W/(m K) of tunnelling, which was calculated again with the walls' scattering added to the modes' widths. The values by axis within one grain include tunnelling.", "Tunnelling isn't calculated again for the mean values without four-phonon scattering and with one isotope of each element, but is held at 0.08 W/(m K).", "By the fitted force constants, the lowest optical mode at Γ is 43 cm⁻¹, moving the atoms mostly perpendicular to c, with 67% of its kinetic energy on Tl, 18% on Tm and 15% on Te; and the lowest mode of the waves that double the cell, at q = (0, 1/2, 1), is 31 cm⁻¹, moving the atoms mostly perpendicular to c, with 79% of its kinetic energy on Tl and 13% on Te. Under 40 cm⁻¹ the fit can be off by tens of cm⁻¹, and can hide a weak instability. A mode can be low because its atoms are heavy, so these shares needn't show which atom is held most loosely.", "A separate calculation of its harmonic spectrum, by frozen waves, found no imaginary mode at its own wavevectors.", "The remaining notes are on the crystal's structure and ground state.", "The ground state's band edges weren't searched for again with spin–orbit coupling, so its gap with that may be too wide."]}, "run_times": {"this_property": ["Drawing of randomly displaced supercells: 1 s on 4 vCPUs (Intel Xeon).", "Our DFT code, r²SCAN+rVV10 single point, 58 runs: from 10 s (32 atoms, 6 k-points) to 22 s (32 atoms, 18 k-points) on 16 vCPUs (AMD EPYC), summing to 14 min.", "Our DFT code, r²SCAN+rVV10 single point, 54 runs: from 11 s (16 atoms, 12 k-points) to 28 s (24 atoms, 2×2×2 k-mesh) on 4 vCPUs (AMD EPYC), summing to 18 min.", "Our DFT code, r²SCAN DFPT permittivity and Born charges with their ground state (4 atoms, 108 k-points, 864-point k-mesh for the field's response in a reduced basis, 1,176-point k-mesh for the sum of the electric susceptibility): 1.9 min on 4 vCPUs (AMD EPYC).", "phono3py and FourPhonon, phonon Boltzmann transport with three-phonon scattering and randomly sampled four-phonon processes, after a fit of force constants to given forces (4 atoms, 3,969 three-phonon q-points): 3.4 min on 16 vCPUs (Intel Xeon).", "Together these used 5.9 vCPU-hours."]}}